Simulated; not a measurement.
{"formula": "Cs2ReI6", "space_group": "Fm-3m", "property": "relaxed structure and formation energy", "method": {"name": "r²SCAN+rVV10", "program": "our DFT code"}, "notes": ["A learned potential took the relaxation's first steps, and DFT finished it. No distortion of lower symmetry was looked for, except any that an order of spins or orbitals brings, so the crystal may be unstable against one.", "The values with spin–orbit coupling rest on a further run, with no atom moved and the spins started along c. All the others leave it out. In our tests on six compounds, our DFT code and VASP differed by 0.01 eV per atom on average in the coupling's effect on the formation energy.", "The hull is built from a list of measured and predicted phases of these elements, in the same method. Most of those were relaxed by a learned potential and then loosely by DFT, which in a few left the potential's cell as it was.", "In our tests the cohesive energies of 22 transition metals missed by 0.4 eV per atom on average, and a compound carries its elements' errors in proportion.", "The formation energy is relative to bcc Cs, hcp Re and solid I₂.", "Our list of phases has no other structure of this formula, so none was compared.", "Its gap is called direct or indirect in the zone of the magnetic cell, which is twice as large as the crystal's primitive cell and folds its bands.", "Without a U, the gap in r²SCAN+rVV10 of a compound with moments on an open d shell can be several times too narrow.", "With spin–orbit coupling a gap in r²SCAN+rVV10 is usually too narrow, so it needn't be nearer the real one than the gap without.", "The magnetic orders were compared without spin–orbit coupling, which is strong on Re, and can change which is lowest.", "r²SCAN+rVV10 can choose the wrong magnetic order, or give one to a crystal that really has none."], "caution": "Some of these results are doubtful; see the notes after them.", "values": {"formation_energy_eV_per_atom": -0.898, "energy_above_hull_meV_per_atom": 0, "cohesive_energy_eV_per_atom": 2.93, "band_gap_eV": 1.4, "gap_is_direct": true, "least_direct_gap_eV": 1.4, "density_g_per_cm3": 5.44, "volume_Å3_per_atom": 41.14, "magnetic_order": "antiferromagnetic", "kind_of_order_is_decided_in_this_method": true, "net_moment_μB_per_formula_unit": 0.0, "formation_energy_with_spin_orbit_eV_per_atom": -0.878, "band_gap_with_spin_orbit_eV": 1.25, "dimensions_of_bonding": 3, "is_polar": false, "nearest_neighbours_Å": {"Re–I": 2.74, "Cs–I": 4.03}, "neighbours": {"Cs": "12 I at 4.03 Å [CsI₁₂ cuboctahedron]", "Re": "6 I at 2.74 Å [ReI₆ octahedron]", "I": "1 Re at 2.74 Å and 4 Cs at 4.03 Å"}, "lowest_mixture_of_other_formulas": [{"formula": "CsI3", "space_group": "Pnma", "share_of_atoms": 0.889, "formation_energy_eV_per_atom": -0.954, "structure_is_from": "the Materials Project"}, {"formula": "Re", "share_of_atoms": 0.111}], "energy_above_that_mixture_meV_per_atom": -49}, "structure": {"cell": {"a": 11.399}, "sites": [["Cs", "8c", 0.25, 0.25, 0.25], ["Re", "4a", 0, 0, 0], ["I", "24e", 0.2401, 0, 0]], "relaxed_in": "r²SCAN+rVV10", "before_relaxation": {"source": "a calculated one, made by putting other elements into a structure from the Materials Project or the Crystallography Open Database and relaxing it with the learned potential PET-OMat", "space_group": "Fm-3m", "cell": {"a": 11.851}, "sites": [["Cs", "8c", 0.25, 0.25, 0.25], ["Re", "4a", 0, 0, 0], ["I", "24e", 0.2322, 0, 0]]}}, "repeats": [{"of": "relaxation and ground state", "report": ["VASP relaxed Cs₂ReI₆ again in r²SCAN+rVV10, from our DFT code's structure but with its own starting spins, with VASP's own PAW files and energies of the elements. Our DFT code's values are in brackets.", "It has space group Fm-3m, with a = 11.423 Å (11.399 Å), and no atom shifted by more than 0.005 Å within the cell.", "Formation energy: −0.901 eV per atom (−0.898).", "Volume: 41.41 Å³ per atom (41.14).", "Gap: 1.43 eV (1.40).", "Net moment: 0.00 μB per formula unit (0.00).", "Largest site moment: 2.14 μB (2.12).", "Magnetism: antiferromagnetic, with no net moment. Spins are opposed in 2/3 of the Re–Re pairs at 8.08 Å and in none at 11.42 Å. The spins form alternating (100) layers, 5.7 Å apart. The moments within atomic spheres, whose radii are about 0.4 of each atom's shortest bond and so grow with it, are Re ±2.14 μB. With these spins parallel, the net moment is 3.00 μB per formula unit, which counts the spin outside the spheres too.", "This is the lowest state found from four collinear starts. On the structure relaxed from parallel spins, rougher runs with fewer k-points give the states these energies in meV per Re, by the share of Re–Re pairs that are opposed: this order (2/3 at 8.09 Å), −15.1; half at 8.09 Å, −11.8; parallel, 0; no moments, +1368. With each relaxed and with the full k-points, this state lies 15.6 meV per Re below parallel spins. In the list, the state at +1368 is a metal.", "This order strains the crystal by up to 0.3%, which is averaged out in the structure above."], "run_times": {"this_calculation": ["The learned potential PET-OMat, finite-difference Hessian to precondition DFT's relaxation, 3 runs: from 8 s to 11 s (both of those: 9 atoms) on 4 vCPUs, summing to 28 s."]}}], "notes_on_the_results": {"notes": ["The relaxed crystal is itself among the listed phases, one built by analogy with a form of Cs₂TcI₆.", "In its magnetic order, a distortion strains the crystal by up to 0.2%, which is averaged out in the structure that is given.", "Its band edges weren't searched for again with spin–orbit coupling, so its gap with that may be too wide."], "on_the_method": {"known_error": "On compounds with a large volume per atom in our tests, it missed measured formation enthalpies by 0.06 eV per atom and volumes by 1.7% on average. Its competing phases and elements may have used any of our builds. Put on one zero, their energies agreed within 0.13 meV per atom in nine of ten, but about one magnetic run in fifty ended in another state."}}, "run_times": {"relaxation_and_ground_state": ["Our DFT code, r²SCAN+rVV10 single point, 7 runs: from 5 s (9 atoms, 16 k-points, light settings) to 20 s (18 atoms, 8 k-points, spin-polarised, light settings) on 4 vCPUs, summing to 82 s.", "Our DFT code, r²SCAN+rVV10 relaxation (9 atoms, 3×3×3 k-mesh, spin-polarised, 6 steps): 19 s on 4 vCPUs (AMD EPYC).", "Our DFT code, r²SCAN+rVV10 relaxation, 3 runs (spin-polarised): from 8 s (9 atoms, 5×5×5 k-mesh, 2 steps) to 21 s (18 atoms, 64 k-points, 4 steps) on 16 vCPUs, summing to 37 s.", "Our DFT code, r²SCAN+rVV10 single point with band energies, 3 runs (18 atoms, spin-polarised): from 13 s (8 k-points, bands at 8 k-points) to 25 s (64 k-points, bands at 26 k-points) on 16 vCPUs, summing to 53 s.", "Our DFT code, r²SCAN+rVV10+SOC single point with band energies (18 atoms, 8 k-points, bands at 8 k-points): 25 s on 16 vCPUs (AMD EPYC).", "Together these used 37 vCPU-minutes."]}}